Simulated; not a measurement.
{"formula": "AgAu5Ga2", "space_group": "Immm", "property": "plasma frequency and Fermi velocity", "method": {"name": "r²SCAN", "program": "The DFT code and BoltzTraP2 26.3.1", "known_error": "In our tests on 28 metals, its plasma frequencies missed the measured ones by 13% in the median and were mostly too high, most of all in the magnets Fe and FeSn, at 1.7 and 2.6 times the measured."}, "notes": ["BoltzTraP2 interpolated the bands from 1642 irreducible k-points. The sums over the Fermi surface are at 300 K, without spin–orbit coupling. The plasma frequency is Drude's, unscreened. All electrons are taken to have one mean free path λ, which isn't calculated. Correlations that make electrons heavier are left out."], "values": {"plasma_frequency_eV": 6.89, "rms_fermi_velocity_1e5_m_per_s": 10.5, "resistivity_times_mean_free_path_1e-16_ohm_m2": 11.5, "lowest_plasma_frequency_eV": 6.09, "highest_plasma_frequency_eV": 7.38, "resistivity_times_mean_free_path_along_best_axis_1e-16_ohm_m2": 10.0, "resistivity_times_mean_free_path_along_worst_axis_1e-16_ohm_m2": 13.3}, "structure": {"cell": {"a": 3.082, "b": 8.322, "c": 10.874}, "sites": [["Ag", "2a", 0, 0, 0], ["Au", "2d", 0.5, 0, 0.5], ["Au", "8l", 0, 0.2459, 0.3695], ["Ga", "4j", 0.5, 0, 0.259]], "relaxed_in": "r²SCAN", "starting_structure": "a calculated one from the Alexandria database"}, "ground_state": {"method": "r²SCAN", "program": "dft", "energy_above_hull_meV_per_atom": 68, "magnetic_order": "none"}, "notes_on_the_results": {"notes": ["The plasma frequency is 7.38 eV along c, 7.14 along b and 6.09 along a, with a root mean square of 6.89. On their own k-mesh, these sums have 0.29 states per eV and atom at the Fermi level.", "The resistivity times λ is 10.0 × 10⁻¹⁶ Ω m² along c, 11.6 along b and 13.3 along a, with a harmonic mean of 11.5."]}, "run_times": {"this_property": ["r²SCAN single point with band energies (8 atoms, 375 k-points, bands at 102 k-points): 20 s on 4 vCPUs (AMD EPYC).", "r²SCAN single point with band energies, 7 runs (8 atoms, 375 k-points): from 13 s (bands at 259 k-points) to 17 s (bands at 320 k-points) on 16 vCPUs (AMD EPYC), summing to 1.8 min.", "BoltzTraP2, band interpolation and Boltzmann transport, 4 runs (8 atoms): from 13 s (5 bands, 612 irreducible k-points) to 26 s (5 bands, 1,642 irreducible k-points) on 4 vCPUs (AMD EPYC), summing to 71 s.", "Together these used 34 vCPU-minutes."]}}